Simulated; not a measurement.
{"property": "adsorption energy", "adsorbate": "CF2", "adsorbate_name": "difluorocarbene", "adsorbate_formula": "CF2", "surface": "bare θ-TaN(0001), ending in Ta", "series": ["Adsorption of CF2 on the bare close-packed faces of TiN, TaN and WC, changing the compound"], "definition": "The energy of the slab with one adsorbate, less those of the relaxed clean slab and the free adsorbate, so that a negative one means binding. It has no zero-point, thermal or spin–orbit term.", "method": "Plane-wave PAW DFT, with a dipole correction and Gaussian smearing of 0.2 eV, extrapolated to none. r²SCAN+rVV10 relaxed the slabs at a cutoff of 570 eV with a shifted 2×2 mesh, and their energies are single points with a shifted 3×3 mesh. rev-vdW-DF2 and vdW-DF2 each relaxed the lowest structure and its references again, with no search of its own (so a looser form may be lower in it) and with the slab scaled to its own lattice, at 510 eV (570 for vdW-DF2). The free adsorbate is in a box, at Γ with 0.01 eV of smearing. The DFT code's cutoffs are the middle of a smooth edge, and its single points have its search for lower electronic states. The slab's runs have no spin.", "slab": "The slab was cut from the bulk crystal, with 7 atomic layers, and Ta outermost on both sides. The lowest 3 are held at the bulk's places. Its cell has 48 Ta and 36 N, and one adsorbate on one side, which is 1.12 per nm².", "search": "The learned potential PET-MAD with D3 and another learned potential proposed poses from 208 starts and 24 further moves. DFT took a few steps in 8 trials, and went on to relax 3. The search was for the whole molecule, and didn't look for its reactions, whose products may lie much lower. Starts were put in contact, so a barrier may lie between the gas and a structure here.", "known_errors": "Against 5 measured energies of small molecules on RuO₂, IrO₂ and TiN, r²SCAN+rVV10 failed our check. It missed them by 0.47 eV on average (41% of their mean), mostly binding too strongly. The other methods' errors in the energies were 31% in rev-vdW-DF2, 17% in vdW-DF2 and 36% in RPBE. None of those adsorbates had F. Against the RPA on its own structures, on Cu, Ru, Mo and TiN, r²SCAN+rVV10 bound molecules more strongly by 0.42 eV on average (44%, in 38 cases), and atoms and radicals by 0.45 eV (12%, in 17). rev-vdW-DF2 did so by 21% and 13%. In 70 random cases, two searches that were at least as thorough as this one differed by over 0.05 eV in five (by up to 1.2 eV, or about 50%), and in a sixth only one of them found a minimum with the molecule whole. So a lower structure is missed in a few per cent or more. In 25 cases, 1.3 to 2 times the area moved the energy by 0.02 eV on average (1%), and 0.19 at most. On ten metallic faces two more held layers moved CO's and O's energies by 0.06 eV on average (2%), and by 0.13 at most.", "notes": ["θ-TaN has the structure of WC, and isn't the usual hexagonal phase, ε. Barrier films are mostly cubic or amorphous.", "The energies here count from a higher, metastable form."], "adsorption_energy_eV": {"r²SCAN+rVV10": -3.39, "rev-vdW-DF2": -3.05, "vdW-DF2": null}, "why_null": {"vdW-DF2": "It didn't keep this form in that functional. It is split into C (bonded to the surface's Ta) and 2 × F (bonded to the surface's Ta). Within the adsorbate 2 C–F bonds opened."}, "agreement": "The 2 functionals agree on the sign. They span 0.34 eV, or 10% of r²SCAN+rVV10's value.", "lower_product_from_another_start": {"about": "So in r²SCAN+rVV10 the whole adsorbate is at best metastable. The barrier to this wasn't calculated and may be high, and other products may lie lower.", "binding": "It is split into CF (bonded to the surface's Ta) and F (bonded to the surface's Ta). Within the adsorbate 1 C–F bond opened.", "energy_from_the_same_zero_eV": {"r²SCAN+rVV10": -6.57, "rev-vdW-DF2": -6.07, "vdW-DF2": -5.81}}, "in_r²SCAN+rVV10": {"geometry": {"about": "A bond here is a distance within 0.4 Å of the sum of two covalent radii, or 0.3 Å with H.", "binding": "Its C is bonded to 3 Ta of the surface; 2 of its F are each bonded to 1 Ta of the surface.", "bonds_to_the_surface": {"adsorbate C (which had bonds to 2 F) to surface Ta (which had 3 N among its neighbours)": {"ang": [2.08, 2.4, 2.4], "bond_index_ICOBI": [0.9, 0.34, 0.34]}, "adsorbate F (which had bonds to 1 C) to surface Ta (which had 3 N among its neighbours)": {"ang": [2.23, 2.23], "bond_index_ICOBI": [0.26, 0.25]}}, "height_of_its_lowest_C_over_the_outermost_Ta_ang": 1.52, "its_most_changed_bonds_free_and_adsorbed_ang": {"C–F": [[1.305, 1.475], [1.305, 1.475]]}, "angles_free_and_adsorbed_deg": {"at its bonded C": [[104.5], [96.5]]}, "largest_move_in_the_slab_but_for_H_ang": {"Ta": 0.08}, "shortest_distance_to_its_periodic_images_ang": 8.32}, "parts_of_the_energy_eV": {"straining_the_slab": 0.15, "straining_the_adsorbate": 0.92, "joining_the_two_in_those_shapes": -4.46}, "rVV10's_term_within_the_whole_eV": -0.25, "bader_charges_e": {"net_on_the_adsorbate's_atoms": -1.29, "at_its_closest_bonds_before_and_after": {"adsorbate C (which had bonds to 2 F)": [1.37, -0.02], "adsorbate F (which had bonds to 1 C)": [-0.69, -0.63], "surface Ta (which had 3 N among its neighbours)": [0.79, 1.13]}}, "dipole_of_the_free_adsorbate_debye": 0.68, "work_function_clean_and_covered_eV": [5.23, 5.14], "d_band_centre_of_the_clean_site_from_the_fermi_level_eV": {"Ta": 1.42}, "vibrations": {"about": "Harmonic and unscaled. The slab is fixed. Modes against the surface are rough, and those under 100 cm⁻¹ aren't listed.", "free_per_cm": [1214, 1086, 669], "adsorbed_per_cm": [714, 553, 501, 434, 330, 301, 180, 160], "change_of_zero_point_energy_on_adsorption_eV": 0.02}, "structure": {"about": "In Å, from the slab's nearest atom, with z along the outward normal.", "cell_ang": [[10.15, 0.0, 0.0], [-5.075, 8.79, 0.0], [0.0, 0.0, 26.0]], "adsorbate": ["C -0.72 -1.26 1.49", "F -2.03 -1.32 2.17", "F -0.12 -2.42 2.17"], "nearest_atoms_of_the_slab": ["Ta 0.00 0.00 0.00", "Ta 0.00 -3.01 0.02", "Ta -2.60 -1.51 0.02", "N 0.83 -1.49 -1.48", "N -1.71 -0.03 -1.48", "N -1.70 -2.95 -1.48", "Ta 2.57 -1.48 -0.04", "Ta -2.57 1.49 -0.04", "Ta -2.56 -4.44 -0.04", "Ta 2.54 -4.43 -0.04"]}}, "as_the_other_functionals_relaxed_it": {"rev-vdW-DF2": {"lattice_longer_by_percent": 0.3, "bond_from_its_C_to_Ta_ang": 2.09}}, "orbital_levels_from_the_vacuum_eV": {"about": "An empty level within 1.2 eV of the vacuum is left out.", "r²SCAN+rVV10": {"free_adsorbate": {"highest_filled": -7.59, "lowest_empty": -3.33}}}, "runs_below": "They are those on the slab with its adsorbate, and any that ran out of memory. The references' had like inputs, and are left out with their warnings. The first steps were stopped after six on purpose, which the DFT code can call a failure.", "run_times": ["relaxations with a learned potential, and not DFT (87 atoms): 37 s on one shared H100.", "search for poses with the learned potential PET-MAD-S 1.6.0 and D3 (87 atoms): 781 s on 16 vCPUs (AMD EPYC).", "r²SCAN+rVV10 first steps from several poses in the DFT code, 3 runs (87 atoms): 273 to 878 s each on 8 vCPUs (AMD EPYC).", "r²SCAN+rVV10 relaxation, 2 runs (87 atoms): 117 to 287 s each on 8 vCPUs (AMD EPYC).", "r²SCAN+rVV10 forces at displaced structures, for vibrations, in the DFT code (87 atoms): 1,154 s on 8 vCPUs (AMD EPYC).", "run in the DFT code that needed more memory, 2 runs: 405 to 531 s each on 8 vCPUs (AMD EPYC, Intel Xeon).", "r²SCAN+rVV10 single point (87 atoms): 665 s on 16 vCPUs (AMD EPYC).", "r²SCAN+rVV10 single point (87 atoms): 314 s on 8 vCPUs (AMD EPYC).", "rev-vdW-DF2 relaxation, 2 runs (87 atoms): 125 to 164 s each on 8 vCPUs (AMD EPYC).", "rev-vdW-DF2 single point, 2 runs (87 atoms): 106 to 118 s each on 8 vCPUs (AMD EPYC).", "vdW-DF2 relaxation, 2 runs (87 atoms): 144 to 960 s each on 8 vCPUs (AMD EPYC).", "vdW-DF2 single point, 2 runs (87 atoms): 139 to 575 s each on 8 vCPUs (AMD EPYC, Intel Xeon)."]}